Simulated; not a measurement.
{"formula": "TiPt3Al2", "space_group": "P-3m1", "property": "orbital make-up of the electronic states", "method": {"name": "r²SCAN, with Löwdin's projections of the states", "program": "our DFT code", "known_error": "In our tests on 61 crystals, our DFT code and VASP agreed within 0.05 eV on a centre and 1 point on a share nine times in ten, but another choice of orbitals often changes a share by 10 to 60% of itself, and typically moves a centre by 0.1 eV, or by 0.3 for an early metal's d and 0.7 for a metal's p."}, "notes": ["Our DFT code projects the states on free atoms' orbitals, made orthogonal by Löwdin's method, and our own script averages over energy, so counts and shares are approximate.", "A shell's centre is the mean energy of the middle 80% of its filled states, over all its element's atoms, and its marks are the means around their 10% and 90% points. Its count includes its share of the bonds, so a formally empty shell has one too.", "Energies are from the Fermi level, and states are counted down to −12 eV, or −17 for Ti 3d and Al 3p. A shell may have gaps between its marks, so its centre is a mean and needn't be a level. Weight in a distant band can pull a mark far out, and the centre too.", "Densities of states are of both spins, and are converged to about 5%, except beside narrow peaks and in dips. Those at the Fermi level are averaged over about 0.1 eV, so beside a steep edge they take in its tail.", "The rest of the states lies in shells that aren't named, such as most elements' outer s, or in no orbital, as between the atoms. Most metals' empty p shells aren't projected on, so their neighbours' counts and shares take in part of that weight.", "These states are calculated without spin–orbit coupling, which would split Pt 5d."], "values": {"filled_shells": {"Ti 3d": {"electrons_per_atom": 2.8, "centre_eV": -2.67, "lower_mark_eV": -6.0, "upper_mark_eV": -0.3}, "Pt 5d": {"electrons_per_atom": 9.0, "centre_eV": -4.26, "lower_mark_eV": -6.3, "upper_mark_eV": -2.1}, "Al 3p": {"electrons_per_atom": 2.3, "centre_eV": -4.72, "lower_mark_eV": -8.3, "upper_mark_eV": -1.0}}, "states_at_the_fermi_level_per_eV_per_atom": 0.52, "mean_states_per_eV_per_atom_in_ranges_from_the_fermi_level": {"−1.5 to 0 eV": 0.47, "−0.3 to 0 eV": 0.5, "0 to 0.3 eV": 0.53, "0 to 1.5 eV": 0.75}, "shares_at_the_fermi_level_percent": {"Ti 3d": 38, "Pt 5d": 31, "Al 3p": 17, "the rest": 14}, "states_at_the_fermi_level_per_eV_per_atom_of_its_element": {"Ti 3d": 1.19, "Pt 5d": 0.32, "Al 3p": 0.26}}, "structure": {"cell": {"a": 4.326, "c": 11.119}, "sites": [["Ti", "2d", "1/3", "2/3", 0.169], ["Pt", "2c", 0, 0, 0.2764], ["Pt", "2d", "1/3", "2/3", 0.423], ["Pt", "2d", "1/3", "2/3", 0.9316], ["Al", "1a", 0, 0, 0], ["Al", "1b", 0, 0, 0.5], ["Al", "2d", "1/3", "2/3", 0.672]], "relaxed_in": "r²SCAN", "starting_structure": "a calculated one from the Alexandria database"}, "ground_state": {"method": "r²SCAN", "program": "our DFT code", "energy_above_hull_meV_per_atom": 80, "magnetic_order": "none"}, "notes_on_the_results": {"notes": ["Within 1.5 eV of the Fermi level the density of states, per eV and atom and averaged over about 0.1 eV, is highest (1.28) at +1.10 eV. It stays above half of that from +0.73 to +1.43 eV. Within 1.5 eV of the Fermi level it is lowest (0.21) at the lower end of that range."]}, "run_times": {"this_property": ["Our DFT code, r²SCAN single point with density of states (12 atoms, 400 k-points, 1,944-point k-mesh for the density of states): 20 s on 16 vCPUs (Intel Xeon)."]}}